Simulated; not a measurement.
{"formula": "La4N2Se2S", "space_group": "C2/m", "property": "Seebeck coefficient against doping and temperature", "of": {"carriers": "holes"}, "method": {"name": "Boltzmann equation at a constant relaxation time, on HSE06's bands with spin–orbit coupling, as our own script fitted them to its levels and r²SCAN's", "program": "The DFT code and BoltzTraP2 26.3.1", "known_error": "In our only tests with gaps over 1 eV in r²SCAN, on three oxides and TiCoSb, whose gaps reach 2.2 eV, it fell short of all 14 measured coefficients, typically by a third."}, "notes": ["BoltzTraP2 interpolated the bands from 279 k-points that symmetry leaves distinct, and misses further points near the edges by about 1 meV.", "Each mass is that of one parabolic band with as many holes and the same conductivity or Seebeck coefficient.", "The values without an axis are for grains of all orientations side by side. In so low a symmetry the axes are the conductivity's principal ones, which are found anew at each doping and temperature.", "While one sign of carrier conducts, the coefficient depends on how the relaxation time changes with energy, and not on its length. The second set of values has scattering in proportion to the density of states, which in doped crystals missed measurements by more, nearly always falling short, and sometimes had the wrong sign.", "The highest power factor is sought among the dopings of 10¹⁷ to 10²¹ per cm³ that give the coefficient the carriers' own sign, and leave the Fermi level within 0.5 eV of the gap.", "Doping only moves the Fermi level in the static crystal's bands, which is crude at 10²¹ per cm³. Phonon drag and polarons are left out, and whether the crystal can be so doped or so heated isn't calculated.", "The remaining notes are on the crystal's structure and ground state.", "The gap in r²SCAN is typically 20 to 30% too narrow, by our tests."], "caution": "Some of these results are doubtful; see the notes after them.", "values": {"net_doping_per_cm3": [1e+18, 1e+19, 1e+20, 1e+21], "seebeck_coefficient_microvolt_per_K": {"300 K": [465, 271, 108, 37], "600 K": [567, 371, 188, 74], "900 K": [640, 443, 253, 110]}, "seebeck_coefficient_with_scattering_by_density_of_states_microvolt_per_K": {"300 K": [404, 213, 60, -25], "600 K": [497, 300, 117, -19], "900 K": [558, 360, 169, 9]}, "seebeck_coefficient_by_axis_microvolt_per_K": {"best conducting": {"300 K": [464, 270, 106, 29], "600 K": [561, 365, 180, 57], "900 K": [627, 430, 239, 88]}, "second": {"300 K": [468, 274, 111, 37], "600 K": [573, 377, 194, 84], "900 K": [650, 452, 263, 125]}, "third": {"300 K": [468, 275, 115, 65], "600 K": [590, 394, 216, 114], "900 K": [682, 486, 298, 156]}}, "conductivity_over_relaxation_time_1e18_per_ohm_m_s": {"300 K": [0.042, 0.41, 3.6, 20], "600 K": [0.034, 0.33, 3.0, 17], "900 K": [0.025, 0.25, 2.3, 15]}, "conductivity_over_relaxation_time_by_axis_1e18_per_ohm_m_s": {"best conducting": {"300 K": [0.083, 0.81, 7.1, 34], "600 K": [0.065, 0.64, 5.8, 30], "900 K": [0.046, 0.46, 4.2, 24]}, "second": {"300 K": [0.03, 0.29, 2.7, 14], "600 K": [0.025, 0.25, 2.3, 13], "900 K": [0.019, 0.19, 1.8, 12]}, "third": {"300 K": [0.013, 0.13, 1.1, 9.9], "600 K": [0.011, 0.11, 1.1, 8.9], "900 K": [0.0097, 0.096, 0.93, 7.8]}}, "undoped_seebeck_coefficient_microvolt_per_K": {"900 K": -74}, "undoped_seebeck_coefficient_with_scattering_by_density_of_states_microvolt_per_K": {"900 K": 206}, "undoped_seebeck_coefficient_by_axis_microvolt_per_K": {"best conducting": {"900 K": -837}, "second": {"900 K": 971}, "third": {"900 K": 209}}, "undoped_conductivity_over_relaxation_time_1e18_per_ohm_m_s": {"900 K": 0.00034}, "undoped_conductivity_over_relaxation_time_by_axis_1e18_per_ohm_m_s": {"best conducting": {"900 K": 0.00049}, "second": {"900 K": 0.0003}, "third": {"900 K": 0.00021}}, "undoped_carriers_of_each_sign_per_cm3": {"900 K": 6300000000000000.0}, "fermi_level_below_the_valence_band_top_eV": {"300 K": [-0.08, -0.01, 0.08, 0.29], "600 K": [-0.21, -0.09, 0.04, 0.26], "900 K": [-0.39, -0.21, -0.02, 0.22]}, "conductivity_mass_in_electron_masses": {"300 K": [0.68, 0.69, 0.77, 1.4], "600 K": [0.84, 0.84, 0.92, 1.6], "900 K": [1.1, 1.1, 1.2, 1.9]}, "seebeck_mass_in_electron_masses": {"300 K": [0.8, 0.81, 0.85, 1.2], "600 K": [0.89, 0.89, 0.93, 1.3], "900 K": [1.0, 1.0, 1.1, 1.4]}, "highest_power_factor_over_relaxation_time_1e10_W_per_m_K2_s": {"300 K": 4.4, "600 K": 11, "900 K": 19}, "doping_at_that_power_factor_per_cm3": {"300 K": 6e+19, "600 K": 2e+20, "900 K": 5e+20}, "seebeck_coefficient_at_that_power_factor_microvolt_per_K": {"300 K": 138, "600 K": 143, "900 K": 149}, "gap_of_these_bands_eV": 1.62}, "structure": {"cell": {"a": 15.572, "b": 4.08, "c": 7.435, "beta": 109.98}, "sites": [["La", "4i", 0.2131, 0, 0.1705], ["La", "4i", 0.4632, 0, 0.2432], ["N", "4i", 0.3277, 0, 0.0183], ["Se", "4i", 0.1275, 0, 0.5377], ["S", "2a", 0, 0, 0]], "relaxed_in": "r²SCAN", "starting_structure": "a calculated one from the Alexandria database"}, "ground_state": {"method": "r²SCAN", "program": "dft", "energy_above_hull_meV_per_atom": 21, "magnetic_order": "none"}, "notes_on_the_results": {"notes": ["The bands are r²SCAN's, corrected by a fit to HSE06's own levels at 53 k-points. Near the edges the fit misses a point that is left out of it by about 3 meV, on average.", "The bands have a gap of 1.62 eV, against a gap of 1.17 eV in r²SCAN with spin–orbit coupling. HSE06 places f bands only roughly, so these results would be unreliable if the narrow f bands of La lay near a band edge, which this calculation doesn't tell.", "Within 0.3 eV of their top, the valence bands have maxima at Γ (one valley).", "The undoped values hang on the gap, and the coefficient above all on the assumption that electrons and holes have the same relaxation time. At 900 K the two sets disagree even in its sign, so the bands alone don't settle it. At 900 K they hold only for a perfect crystal, since a real one's defects can outnumber so few carriers. At 900 K the coefficient can be tens of μV/K off, since the sums count no state over 18 kT from the Fermi level. At 300 and 600 K the gap is too wide for the sums to give them."]}, "run_times": {"this_property": ["r²SCAN+SOC single point with band energies, 6 runs (9 atoms, 48 k-points): from 10 s (bands at 7 k-points) to 48 s (bands at 139 k-points) on 16 vCPUs, summing to 2.3 min.", "Gaussian-process model of a hybrid's correction to the bands, 3 runs: 1 to 2 s each on 4 vCPUs (AMD EPYC), summing to 4 s.", "HSE06+SOC single point with band energies, 2 runs (9 atoms, 16 k-points, light settings): 72 s (bands at 20 k-points) and 73 s (bands at 26 k-points) on 16 vCPUs (AMD EPYC).", "BoltzTraP2, band interpolation and Boltzmann transport (9 atoms, 6 bands, 279 irreducible k-points): 4 s on 4 vCPUs (AMD EPYC).", "BoltzTraP2, band interpolation and search for valleys (9 atoms, 6 bands, 279 irreducible k-points): 3 s on 4 vCPUs (AMD EPYC).", "Together these used 76 vCPU-minutes."]}}